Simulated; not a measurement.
{"formula": "Ga2O3", "space_group": "C2/m", "property": "point defect", "of": {"defect": "interstitial H"}, "method": {"name": "HSE06 supercell at one k-point, with the atoms relaxed from where r²SCAN left them after a search in PBEsol, and corrected for its size, with r²SCAN's changes of energy in a larger supercell of 160 atoms", "program": "VASP 6.6.1, with our DFT code for the band gap and the permittivities, and pydefect 0.10.1 for the correction", "known_error": "Hydrogen's levels were 0.09 eV from measured ones on average in eight semiconductors, though in wide gaps it came out deep where a shallow state is also seen; those tests had no larger supercell and no relaxation in the hybrid."}, "notes": ["Charges from +1 to −1 were calculated, in a supercell of 80 atoms whose images lie 9.5 Å apart. There, at one mean-value k-point, away from Γ, VASP relaxed 23 defect structures with PBEsol, and then, with r²SCAN, the best at each charge that the defect held. A relaxation stops, often at its first step in the second functional, once it is predicted to gain under 4 meV more in the first or 8 meV in the second, and that gain is counted. One that runs out of steps may have up to 50 meV left. The size correction (after Kumagai and Oba) uses a static permittivity of 10.0 to 12.4 by axis.", "Only its likeliest places were calculated, so a lower one may have been missed. Only the nearest neighbours are listed, so longer bonds may be left out.", "The remaining notes are on the crystal's structure and ground state.", "The gap in r²SCAN is typically 20 to 30% too narrow, by our tests."], "caution": "Some of these results are doubtful; see the notes after them.", "structure": {"cell": {"a": 12.255, "b": 3.039, "c": 5.808, "beta": 103.81}, "sites": [["Ga", "4i", 0.0905, 0, 0.2948], ["Ga", "4i", 0.3413, 0, 0.1855], ["O", "4i", 0.1642, 0, 0.6092], ["O", "4i", 0.1733, 0, 0.0635], ["O", "4i", 0.4963, 0, 0.7562]], "relaxed_in": "r²SCAN", "starting_structure": "a measured one from the Crystallography Open Database"}, "values": {"host_band_gap_eV": 4.21, "stable_charges": [1, 0], "transition_levels": [{"charges": "+1/0", "above_valence_band_eV": 4.18, "below_conduction_band_eV": 0.03, "kind": "shallow donor"}]}, "ground_state": {"method": "r²SCAN", "program": "our DFT code", "energy_above_hull_meV_per_atom": 0, "magnetic_order": "none"}, "notes_on_the_results": {"notes": ["VASP then relaxed the perfect cell and three of the defect's structures in HSE06, on the same lattice. The perfect cell's atoms moved by up to 0.01 Å, which gained 0.03 eV, and the defect's structures were given the same moves beforehand. The valence-band top is the perfect cell's highest level, moved by r²SCAN's step from its k-point to the true top. The gap of 4.21 eV is HSE06's by our DFT code on r²SCAN's structure, plus the 0.03 eV by which relaxing widened it at the cell's k-point.", "With r²SCAN, VASP also relaxed the states that are stable or nearly so in a larger supercell, of 160 atoms whose images lie 12.2 Å apart, and corrected them likewise. That changed their energies by −0.02 eV at +1 and +0.02 eV at −1. HSE06 wasn't run in that cell, and its energies at those charges are given the same changes.", "As the Fermi level rises through the gap, the defect's charge goes from +1 to 0. (+1/0) is shallow: no deeper state of its electron was found, and a hydrogen-like model with a calculated band mass of 0.26 free-electron masses binds it by roughly 0.03 eV. No negative state was found to be stable in the gap (though the crossing (+1/−1) lies only 0.20 eV inside the conduction band).", "Counting from the valence-band top, the study from r²SCAN's energies, in HSE06's gap of 4.18 eV on r²SCAN's structure, has (+1/0) shallow, about 0.03 eV from the conduction-band bottom by a hydrogen-like model.", "At a charge of +1, it has 2 O at 1.10 to 1.33 Å.", "At a charge of −1 it can rearrange, but the best such structure that was found misses being stable by 0.44 eV where it comes nearest: it has 2 Ga at 1.68 Å.", "In HSE06 some of the charge is in a band at a charge of 0, so that state is left out.", "The defect's own relaxation in HSE06 gained 0.02 eV at +1 and 0.03 eV at −1.", "From H₂ gas at 1000 K and 1 bar, whatever else that would form, H⁺ costs −2.29 eV with the Fermi level at the valence-band top.", "These further numbers aren't settled. A state at a charge of 0 isn't counted, since some of the charge is in a band. If it is counted, then by HSE06's own states, at +1, 0 and −1, (+1/0) lies 0.52 eV inside the conduction band. The energy of so spread an electron depends on the cell. At its one k-point, the perfect crystal's lowest empty level lies 0.88 eV above the conduction-band bottom, and the electron gains up to 0.16 eV by exchange with itself.", "A shallow level's depth isn't the hybrid's own, since the model takes its mass and permittivity from the study in r²SCAN. HSE06 often makes so wide a gap too narrow, by a few tenths of an eV or, in the widest, by over 2 eV, so levels may lie further from one edge or both than is given, and one just inside the true gap may be missed."]}, "run_times": {"this_property": ["Our DFT code, r²SCAN single point (10 atoms, 96 k-points): 14 s on 4 vCPUs (Intel Xeon).", "Our DFT code, HSE06 single point with band energies (10 atoms, 72 k-points, bands at 5 k-points): 32 s on 16 vCPUs (Intel Xeon).", "Our DFT code, r²SCAN single point with band energies (10 atoms, 200 k-points, bands at 4 k-points): 5 s on 4 vCPUs (Intel Xeon).", "Our DFT code, r²SCAN DFPT Γ-point phonons, permittivity and Born charges with their ground state (10 atoms, 96 k-points, further k-points of its own for the field's response): 20 s on 16 vCPUs (Intel Xeon).", "pydefect, finite-size charge corrections, 26 runs: 2 to 3 s each on 4 vCPUs (AMD EPYC), summing to 61 s.", "Its runs, timed or not, include those on the perfect crystal, and the semilocal search for the defect's structures."]}}